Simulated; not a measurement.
{"formula": "BaMn2Si2O7", "space_group": "C2/c", "property": "electronic permittivity and Born charges", "method": {"name": "HSE06 perturbation theory, with the ions held, on the structure from r²SCAN+U (U = 1.7 eV on Mn), in its magnetic order", "program": "dft", "known_error": "In our tests of HSE06 on 15 magnetic insulators, beside four in which it gave no value or didn't finish, the electronic permittivity was typically 6% from the measured one, and no crystal's mean error was much over 10%, except in two compounds of Eu, whose values were 20 and 51% too high."}, "notes": ["The indices and the reflectance, at normal incidence, hold well below the gap and above the vibrations, and the polarisability is by Clausius and Mossotti's relation. A single permittivity is a mean over directions, and the single index and the reflectance follow from the mean electronic permittivity. The principal indices are listed lowest first, and the birefringence is their spread.", "Tensors have x along a and y in the plane of a and b, and a Born tensor is that of the atom at its site's listed position, with a row for each direction of the field. An element's sites are numbered in the structure's order.", "The structure's stability wasn't tested in HSE06.", "The remaining notes are on the crystal's structure and ground state.", "In our tests on oxides of divalent Mn or Ni, the gap in r²SCAN with a U was mostly too narrow, by up to 1.8 eV.", "r²SCAN+U can choose the wrong magnetic order, or give one to a crystal that really has none."], "structure": {"cell": {"a": 7.306, "b": 12.991, "c": 14.007, "beta": 90.17}, "sites": [["Ba", "8f", 0.1972, 0.0168, 0.1212], ["Mn", "4e", 0, 0.2295, 0.25], ["Mn", "4e", 0, 0.7697, 0.25], ["Mn", "8f", 0.0328, 0.2334, 0.5094], ["Si", "8f", 0.1732, 0.3986, 0.6199], ["Si", "8f", 0.214, 0.3781, 0.1349], ["O", "8f", 0.0085, 0.3263, 0.8655], ["O", "8f", 0.0853, 0.2778, 0.1149], ["O", "8f", 0.087, 0.4831, 0.1207], ["O", "8f", 0.117, 0.1091, 0.9386], ["O", "8f", 0.1731, 0.1115, 0.2982], ["O", "8f", 0.2226, 0.1334, 0.7541], ["O", "8f", 0.2477, 0.3663, 0.5149]], "relaxed_in": "r²SCAN+U (U = 1.7 eV on Mn)", "starting_structure": "a calculated one from the Materials Project"}, "values": {"electronic_permittivity": 2.95, "refractive_index": 1.72, "principal_refractive_indices": [1.699, 1.723, 1.728], "birefringence": 0.029, "reflectance_below_the_gap": 0.07, "electronic_polarisability_Å3_per_formula_unit": 15.6, "electronic_permittivity_tensor": [[2.89, 0, 0.01], [0, 2.97, 0], [0.01, 0, 2.98]], "born_charges_e": [{"site": "Ba", "mean": 2.74, "tensor": [[2.57, 0.09, 0.02], [0.05, 2.74, 0.08], [0.03, 0.07, 2.91]]}, {"site": "Mn1", "mean": 2.24, "tensor": [[2.26, 0, -0.1], [0, 2.13, 0], [-0.04, 0, 2.32]]}, {"site": "Mn2", "mean": 2.07, "tensor": [[2.05, 0, -0.03], [0, 2.09, 0], [0.23, 0, 2.07]]}, {"site": "Mn3", "mean": 2.15, "tensor": [[2.1, 0.17, 0.01], [0.09, 2.17, 0], [-0.13, 0.04, 2.17]]}, {"site": "Si1", "mean": 3.03, "tensor": [[2.9, 0.19, 0.08], [0.03, 3.19, 0.16], [0.08, 0.16, 3.01]]}, {"site": "Si2", "mean": 3.07, "tensor": [[2.98, 0.22, 0.01], [-0.11, 3.32, -0.21], [-0.06, -0.14, 2.92]]}, {"site": "O1", "mean": -1.84, "tensor": [[-1.79, 0.35, 0.18], [0.32, -1.88, -0.1], [0.16, -0.11, -1.86]]}, {"site": "O2", "mean": -1.85, "tensor": [[-1.68, -0.62, -0.22], [-0.57, -1.79, -0.11], [-0.19, -0.14, -2.07]]}, {"site": "O3", "mean": -1.88, "tensor": [[-1.74, 0.17, -0.06], [0.19, -2.79, 0.11], [-0.04, 0.09, -1.12]]}, {"site": "O4", "mean": -1.91, "tensor": [[-2.02, 0.11, 0.42], [0.2, -1.76, 0], [0.43, 0.02, -1.95]]}, {"site": "O5", "mean": -1.89, "tensor": [[-1.94, 0.2, -0.45], [0.22, -1.68, 0.08], [-0.49, 0.09, -2.04]]}, {"site": "O6", "mean": -1.89, "tensor": [[-1.77, 0.1, -0.28], [0.13, -1.76, -0.04], [-0.31, -0.11, -2.13]]}, {"site": "O7", "mean": -1.89, "tensor": [[-1.76, 0.01, 0.35], [0.05, -1.86, -0.14], [0.42, -0.15, -2.04]]}]}, "ground_state": {"method": "r²SCAN+U", "program": "dft", "energy_above_hull_meV_per_atom": 0, "magnetic_order": "ferrimagnetic"}, "run_times": {"this_property": ["HSE06 single point (48 atoms, 4 k-points, spin-polarised): 40 s on 16 vCPUs (AMD EPYC).", "HSE06 DFPT permittivity and Born charges with their ground state (48 atoms, 4 k-points, further k-points of its own for the field's response, spin-polarised): 8.1 min on 32 vCPUs (AMD EPYC).", "Together these used 4.5 vCPU-hours."]}}